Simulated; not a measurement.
{"property": "binding of a point defect to a dislocation", "host": "GaP", "host_structure": "zinc-blende", "dislocation": "30° Shockley partial", "burgers_vector": "1/6⟨112⟩, 2.23 Å long", "line": "⟨110⟩", "glide_plane": "{111}", "core": "P core", "form": "glide set, with its core atoms paired along the line", "defect": "interstitial Zn", "series": ["Interstitials at the 30° Shockley partial (P core) in GaP, by defect", "Interstitial Zn at the dislocations of GaP, by dislocation"], "definition": "The defect's energy in the perfect crystal less that at its best place found at the core, each over the same cell without it, so that a positive value means attraction. The defect is defined by the atoms added and removed, and may take any shape. The main value has the Fermi level at the middle of each method's own gap, and on each side the charge that HSE06 makes stable there, among those found. The cores' own bands keep their filling.", "cell": "A periodic cell of 576 atoms, 15.4 Å long along the line, has two straight dislocations of opposite sign, joined by a ribbon of intrinsic stacking fault. Each lies 19 Å from the nearest other, and the cell was strained to cancel its mean stress, except along the line. The two cores are chemically unlike, and can carry opposite charges, which shifts each one's electrostatic potential. One dislocation takes the defect.", "method": "Plane-wave PAW DFT in our DFT code, at 0 K, with no vibrations or spin–orbit coupling. Every run has a cutoff of 330 eV (the middle of its fade, and below the program's default for many elements) and Gaussian smearing of 0.01 eV. r²SCAN relaxed the structures, at its own lattice. The values in HSE06 and a dielectric-dependent r²SCAN hybrid (10.7% exact exchange, which is 1/ε∞ in r²SCAN) are single points on those. Each supercell's energy follows our DFT code's search for lower electronic states, magnetic ones included. The reference is a perfect supercell of 576 atoms with the same length along the line. Forces are under 0.02 eV/Å, at the k-point (¼, ¼, ¼). Charged cells have Kumagai and Oba's correction, with r²SCAN's static permittivity (a mean of 11.4), and the two cells are aligned by the potential at the atoms farthest from the cores. A charge counts only where our own test finds its carriers bound to the defect, and not spread through the cell or along a core. A carrier that only a hybrid's own relaxation would trap is missed.", "search": "At the core the learned potential PET-MAD made 96 relaxations, from unlike hollows and other places and from random leaps. At each charge of the main search another learned potential relaxed 76 starts. In 104 more in all, the interstitial had changed places with a near atom. DFT relaxed 16 structures: the lowest of those, and at other charges its own lowest. The perfect crystal was searched likewise, with 10 in DFT.", "known_errors": "This kind of calculation missed its small check against measurements. In Si, r²SCAN binds neutral O 44% and neutral B 90% more strongly than measured, and neutral Au 53% more weakly, though measurements average over sites. A weaker check of sites, mostly against images of nitride alloys, passed with 9 of 10: in eight cases in GaN, AlN and diamond (four from one experiment) r²SCAN puts the solute on the observed side of the core, as its size alone would, and in GaN it picks the dislocation that gathers more Al, but not the one that gathers more Mg. Binding energies in other hosts, and the charge levels, are unchecked. In 15 repeats, a cell with 1.8 times the atoms changed r²SCAN's binding by 0.025 eV (3%) on average, and by up to 0.08 eV (20%) for a charged dopant in GaAs. In 5, a longer line changed it by 0.016 eV (1%) on average. In 29 random cases, two searches from different seeds, one twice as wide and neither with exchanges of atoms, gave main values within 0.05 eV in 25. For a vacancy and an interstitial in SiC they differed by 0.6 and 0.7 eV (19 and 66%). In 6 cases the energy at some charge differed by over 0.1 eV, so the other charges and the levels are less sure. On 67 bindings in 14 semiconductors, r²SCAN in VASP differed by 0.024 eV (2%) on average, and at most by 0.18 eV (43%), for Cu in InP. That leaves out five in which VASP ended in another spin state, and those in which it gave no value. In 58 tests of r²SCAN, PBEsol and RPBE on small cells, these settings gave forces within 0.5% of those at 600 eV with the default cores.", "charge": {"at_the_core": 0, "in_the_perfect_crystal": 2}, "binding_energy_eV": {"r²SCAN": 2.75, "HSE06": 2.51, "dielectric-dependent r²SCAN hybrid": 2.75}, "by_charge": {"+2": {"r²SCAN at the core": "4 P + 3 Ga at 2.42–3.01 Å, 0.0 μB, and metastable, as freeing carriers to a band gains 0.92 eV", "r²SCAN in the perfect crystal": "4 P + 6 Ga at 2.40–2.85 Å, 0.0 μB"}, "+1": {"r²SCAN at the core": "4 P + 4 Ga at 2.46–3.07 Å, 1.0 μB, and metastable, as freeing carriers to a band gains 1.49 eV", "r²SCAN in the perfect crystal": "4 P + 6 Ga at 2.41–2.83 Å, 1.0 μB"}, "0": {"r²SCAN at the core": "2 P at 2.22–2.23 Å, 0.0 μB", "r²SCAN in the perfect crystal": "4 P + 1 Ga at 2.23–2.52 Å, 0.0 μB", "binding_eV": {"r²SCAN": 2.81, "HSE06": 2.8}}, "−1": {"r²SCAN at the core": "2 P at 2.22–2.23 Å, 1.0 μB, but not stable while the clean core is neutral, so the core itself may hold these carriers", "r²SCAN in the perfect crystal": "not calculated"}, "−2": {"r²SCAN at the core": "2 P + 1 Ga at 2.21–2.71 Å, 0.0 μB, but not stable while the clean core is neutral, so the core itself may hold these carriers", "r²SCAN in the perfect crystal": "leaves electrons in a band"}}, "charge_levels": {"about": "Transitions between the charges that count, in eV above the perfect crystal's valence edge, so with no shallow, hydrogen-like ones. HSE06 has only the charges that r²SCAN makes stable in or near its gap, at the core or in the crystal. The core's are given only within the window in which the clean core stays neutral, as judged by the clean array's bands and by opening a bond to trap two carriers.", "r²SCAN": {"crystal's_gap": 1.85, "in_the_perfect_crystal": {"+2/0": 0.95}, "window": [0.29, 1.0], "at_the_core": "none found", "binding_eV_with_the_Fermi_level_at_the_window's_ends": [1.49, 2.81]}, "HSE06": {"crystal's_gap": 2.23, "in_the_perfect_crystal": {"+2/0": 1.26}, "window": [0.36, 1.34], "at_the_core": "none found", "binding_eV_with_the_Fermi_level_at_the_window's_ends": [1.0, 2.8]}}, "by_place": {"about": "r²SCAN's binding at each unlike place that it relaxed, with the charge +2 there and in the perfect crystal. It leaves out 2 where the defect didn't hold that charge or the other dislocation changed, which may be lower.", "columns": ["x from the core's middle (Å)", "y", "the clean site's volume (% over the crystal's)", "nearest atoms", "binding (eV)"], "rows": [[-0.6, 1.6, 4.5, "4 P + 3 Ga at 2.42–3.01 Å"], [-1.8, 4.9, 2.5, "4 P + 5 Ga at 2.40–2.92 Å"]]}, "structures_in_r²SCAN": {"about": "Of the main states. Atoms are given in Å from the guest, with z along the line, and at the core y normal to {111}. The crystal's nearest neighbours are 2.36 Å apart. An interstitial's clean site is the six nearest atoms of the clean cell. A Löwdin charge depends on its basis, and suits only a comparison of the two places.", "clean_core": {"period_ang": 7.71, "in_7.71_ang_of_line": {"rings_of_3_4_5_or_7_atoms": {"5": 3}, "atoms_without_their_four_usual_neighbours": {"P bonded to 3 Ga and 1 P": 2}}, "shortest_and_longest_bonds_ang": {"Ga–P": [2.31, 2.46], "P–P": [2.26, 2.26]}, "least_and_greatest_bond_angle_deg": [90, 126]}, "at_the_core": {"ang_from_the_core's_middle": 0.8, "side": "the extra half-plane's (compressed)", "clean_site's_Voronoi_volume_percent_over_the_crystal's": 2.0, "nearest_atoms": "2 P at 2.22–2.23 Å", "host_atoms_that_moved_over_0.3_bonds": 2, "Lowdin_charge_e": 1.25, "moment_added_to_the_cell_muB": 0.0, "atoms": ["Zn 0.00 0.00 0.00", "P 0.04 0.03 2.22", "P -0.06 0.03 -2.23", "Ga -2.12 1.04 -1.52", "Ga 2.14 1.01 1.76", "Ga -0.02 -2.31 -1.89", "Ga 0.00 -2.32 2.11", "P -3.14 0.20 0.47", "P 3.17 0.19 -0.23", "P 1.08 -3.01 0.09", "Ga 2.08 0.99 -2.23", "Ga -2.06 1.03 2.46", "P -1.71 3.34 -1.07", "Ga 3.27 -2.18 -0.09", "Ga -3.28 -2.18 0.33", "P 1.80 3.30 1.28", "P -2.23 -3.02 -1.64", "Ga 0.60 4.05 -0.74"]}, "in_the_perfect_crystal": {"nearest_atoms": "4 P + 6 Ga at 2.40–2.85 Å", "host_atoms_that_moved_over_0.3_bonds": 0, "Lowdin_charge_e": 1.44, "moment_added_to_the_cell_muB": 0.0, "charge_correction_eV": 0.26, "atoms": ["Zn 0.00 0.00 0.00", "P 2.26 0.80 0.00", "P 0.00 -2.40 0.00", "P -1.14 0.80 -1.96", "P -1.14 0.80 1.96", "Ga 1.16 1.64 -2.01", "Ga 2.32 -1.64 0.00", "Ga 1.16 1.65 2.01", "Ga -1.17 -1.64 -2.01", "Ga -1.17 -1.64 2.01", "Ga -2.33 1.65 0.00"]}}, "run_times": ["r²SCAN relaxation of the host alone in the dipole's cell, with a search for lower electronic states, in our DFT code (576 atoms): 46 s on one H200.", "a search of a defect's sites and shapes, with the learned potential PET-MAD, 2 runs (576 atoms): 224 to 555 s each on 16 vCPUs (AMD EPYC, Intel Xeon).", "r²SCAN relaxation of the defect in the dipole's cell, with a search for lower electronic states, in our DFT code, 16 runs (577 atoms): 43 to 127 s each on one H100.", "relaxations with a learned potential, and not DFT, 13 runs (577 atoms): 4 to 24 s each on one shared H100.", "r²SCAN relaxation of the host after the guest has left, in the dipole's cell, with a search for lower electronic states, in our DFT code, 3 runs (576 atoms): 57 to 71 s each on one H100.", "HSE06 single point of the defect in the dipole's cell, with a search for lower electronic states, in our DFT code, 2 runs (577 atoms): 89 to 91 s each on one H100.", "HSE06 single point of the host alone in the dipole's cell, with a search for lower electronic states, in our DFT code (576 atoms): 86 s on one H100.", "r²SCAN relaxation of carriers that the clean core traps, in the dipole's cell, with a search for lower electronic states, in our DFT code, 2 runs (576 atoms): 45 to 58 s each on one H200.", "HSE06 single point of carriers that the clean core traps, in the dipole's cell, with a search for lower electronic states, in our DFT code (576 atoms): 82 s on one H200.", "dielectric-dependent r²SCAN hybrid single point of the defect in the dipole's cell, with a search for lower electronic states, in our DFT code (577 atoms): 117 s on one H100.", "dielectric-dependent r²SCAN hybrid single point of the host alone in the dipole's cell, with a search for lower electronic states, in our DFT code (576 atoms): 116 s on one H200.", "r²SCAN relaxation of the host alone in the perfect supercell, with a search for lower electronic states, in our DFT code (576 atoms): 35 s on one H200.", "r²SCAN relaxation of the defect in the perfect supercell, with a search for lower electronic states, in our DFT code, 10 runs (577 atoms): 41 to 66 s each on one H100.", "HSE06 single point of the defect in the perfect supercell, with a search for lower electronic states, in our DFT code, 2 runs (577 atoms): 89 to 92 s each on one H100.", "HSE06 single point of the host alone in the perfect supercell, with a search for lower electronic states, in our DFT code (576 atoms): 79 s on one H200.", "dielectric-dependent r²SCAN hybrid single point of the defect in the perfect supercell, with a search for lower electronic states, in our DFT code (577 atoms): 120 s on one H100.", "dielectric-dependent r²SCAN hybrid single point of the host alone in the perfect supercell, with a search for lower electronic states, in our DFT code (576 atoms): 112 s on one H200."]}